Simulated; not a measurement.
{"formula": "CoSbTe", "space_group": "P2_13", "property": "refractive index and optical absorption", "method": {"name": "r²SCAN by independent particles, moved to HSE06's gap, without excitons, local fields, phonons or spin–orbit coupling", "program": "dft", "known_error": "In our tests on 54 crystals with direct gaps over 1.2 eV, it missed the refractive index measured below the gap by 3% on average, while Abbe numbers were about a quarter too high, and absorption near the edge was often only half the measured."}, "notes": ["If p, d or f levels of Sb and Te form a band edge, spin–orbit coupling mixes them, which can brighten a weak or forbidden transition, though not one that parity forbids.", "The onsets share the error of HSE06's gap. In our tests on eight compounds of Cr, Fe, Co or Ni without moments, HSE06's gap was always wider than the measured one, by 0.5 to 2.3 eV, about as much as it lay above plain r²SCAN's.", "Coordinates of k are in the reciprocal axes of the conventional cell."], "caution": "Some of these results are doubtful; see the notes after them.", "values": {"refractive_index_at_long_wavelengths": 4.82, "electronic_permittivity": 23.2, "refractive_index_at_589_nm": 5.83, "abbe_number": null, "onset_of_direct_absorption_at_1_per_μm_eV": 0.92, "onset_above_band_gap_eV": 0.07, "onset_of_direct_absorption_at_10_per_μm_eV": 1.49, "direct_absorption_at_589_nm_per_μm": 49, "efficiency_of_an_ideal_solar_cell_0.5_μm_thick_by_direct_absorption_percent": 26.5}, "structure": {"cell": {"a": 6.25}, "sites": [["Co", "4a", 0.2501, 0.2501, 0.2501], ["Sb", "4a", 0.6192, 0.6192, 0.6192], ["Te", "4a", 0.8797, 0.8797, 0.8797]], "relaxed_in": "r²SCAN", "starting_structure": "a calculated one from the Alexandria database"}, "ground_state": {"method": "r²SCAN", "program": "dft", "energy_above_hull_meV_per_atom": 43, "magnetic_order": "none"}, "notes_on_the_results": {"notes": ["Every transition is moved up by 0.34 eV, which makes the least direct gap 0.91 eV, as in HSE06. The band gap in HSE06 is 0.85 eV, and without phonons nothing is absorbed between the two.", "The transition across r²SCAN's least direct gap, at a point near k = (0.2, 0, 0), is weak: its Kane energy 2|p|²/m is 0.14 eV, as a mean over polarisations. The first transition at that point whose mean Kane energy is 1 eV or more lies 2.34 eV higher.", "Up to 8 eV, the mean ε₂, smoothed by 0.1 eV, has peaks of 29 at 2.3 eV and 31 at 3.3 eV.", "Light of 589 nm lies above the direct gap, so the index there is the real part of a complex one, which we haven't tested and which can change fast with the wavelength. The index doesn't rise from 656 nm to 486, where it is 6.24 and 4.79, so it has no Abbe number.", "Sunlight (AM1.5G) offers 52.4 mA/cm² above the band gap of 0.85 eV, of which a film 500 nm thick on a mirror, with no reflection at its front, absorbs 51.3 by direct transitions. With only the radiative loss of a perfect absorber with that gap, a film's efficiency would be 26.5%.", "If this gap lies between the filled and the empty d levels of Co, HSE06 may overstate it, since in pyrite it sets such levels over 1 eV farther apart than GW does (Zhang and Jiang, 2021, Front. Chem. 9, 747972). The onsets would then be too high, and the index too low.", "The remaining notes are on the crystal's structure and ground state.", "The crystal lies 43 meV per atom above another structure of this formula, one built by analogy with a form of FeSbTe, in space group P2_1/c.", "Without spin–orbit coupling, a narrow gap in r²SCAN of a compound of Sb, Te, Hg or Tl can be too wide as well as too narrow."]}, "run_times": {"this_property": ["HSE06 single point with band energies (12 atoms, 54 k-points, bands at 6 k-points): 26 s on 16 vCPUs (AMD EPYC).", "HSE06 single point (12 atoms, 54 k-points): 22 s on 16 vCPUs (AMD EPYC).", "r²SCAN single point with independent-particle optics (12 atoms, 128 k-points, 164 bands, k·p interpolation between the k-points): 64 s on 4 vCPUs (AMD EPYC).", "r²SCAN single point with independent-particle optics (12 atoms, 128 k-points, 1 k-point for the optics, 38 empty bands): 22 s on 4 vCPUs (AMD EPYC).", "Together these used 19 vCPU-minutes."]}}